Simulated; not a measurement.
{"film": "amorphous InGaZnO₄ of low density (5.24 g/cm³)", "defect": "an oxygen vacancy", "method": "Plane-wave PAW DFT in VASP 6.6.1, with the potentials In_d, Ga_d_GW, Zn, O and H, at 450 eV, in a periodic amorphous cell of about 72 metal atoms, made self-consistent at the one k-point (¼, ¼, ¼). Each run begins with a rough one in PBEsol, which in a charged cell gives a BRMIX warning, as it starts from neutral atoms. Every run is a single point at a structure that r²SCAN relaxed in our DFT code, in a cell that a learned potential had quenched. A defect's structure is a minimum from a search about one site. It needn't be the lowest there, nor its charge the stable one. The cell has one defect for about 100 O, and a uniform background cancels any charge. Its O are matched to the perfect film's by the least movement, which also names any vacant site, and a distance from the defect is from the nearest of that site and its H. r²SCAN and LAK are meta-GGAs, and HSE06 is a screened hybrid. A quadrupole coupling, as NMR sees it, is C_Q = eQV_zz/h, where V_zz is the largest principal value in size of the electric field gradient at the nucleus, with the atoms at rest and no spin. η is that tensor's asymmetry, from 0 to 1, and near 1 the sign of C_Q means little. Q is 2.85783 for ²H, −25.58 for ¹⁷O, 772 for ¹¹⁵In, 107 for ⁷¹Ga and 122 for ⁶⁷Zn, in mb (Pyykkö, Mol. Phys. 116, 1328, 2018), the last good to 8%. The cores are frozen, so their polarisation is left out. The atoms described are any H, any hydroxyl's O, the nearest metal to any H on metal and, where electrons are trapped, the nearby metal or pair of metals whose spheres gain most s electrons in r²SCAN. Beside an H, those must also match the metals that hold the electrons in our DFT code. If that leaves no O or no metal, the most changed one is added, which is that within 4 Å whose 1s level the defect moves most, up or down. In, Ga and Zn count as bonded to O within 2.65, 2.35 and 2.5 Å, and to H within 2.45, 2.2 and 2.25, and H to O within 1.3.", "film's_making": "The film is modelled by 8 cubic, periodic and stoichiometric cells of 168 atoms, with no surface and no hydrogen of their own. A learned potential cooled each from a melt, at 10 K/ps from 1,900 to 700 K, in a swollen box that it then released, which left it less dense, with wider voids. r²SCAN relaxed the cells to zero pressure, though a cube keeps a shear stress of about 1 GPa, and aged them: it put a vacancy (neutral, and +2) or a proton at each O, or a hydride beside each metal atom, relaxed, undid that and relaxed again, and kept any form that was over 0.04 eV lower with no O–O or metal–metal bond. A wider search can still find lower ones. A sputtered or ALD film isn't made so, and its structure may differ.", "known_errors": "Against PySCF's r²SCAN with all electrons in 11 small molecules, the gradients at In, Ga and Zn were on average 10 to 12% too small with the usual potentials, and 2 to 4% with semicore ones, which free the next s and p shells. With either they were about 4% too small at O, and 3% too large at H. In four cells of amorphous InGaZnO₄, semicore potentials raised In's by 10%, Ga's by 9% and Zn's by 4%. No value here is corrected for that. In five defects' cells with the usual potentials, a cutoff of 600 eV or four k-points moved an element's in r²SCAN by under 1% on average. No larger cell was tried, and no second code has repeated a film.", "lab_check": "Against seven measured couplings of Zn, Ga and O in crystalline oxides and hydroxides, r²SCAN's median miss was 20%, which misses our bar of 15%, LAK's 20% and HSE06's 18%. r²SCAN's were 20 to 26% too small at three Ga, 43% at the one Zn, and up to 17% too large at three O. With semicore potentials, which we tried afterwards, its median miss was 18%. We found none at In or H, or in a film.", "series": "Quadrupole couplings: oxygen vacancies in amorphous InGaZnO₄ of low density (5.24 g/cm³)", "cell": {"name": "cell 8, site 78", "atoms_with_no_defect": "In24 Ga24 Zn24 O96", "side_Å": 13.34, "film's_density_g/cm³": 5.24}, "charge": "0", "metals_about_the_vacant_site_in_the_perfect_film": "GaZn2", "atoms_within_4_Å_of_the_defect_or_described_below,_by_their_numbers_in_this_cell,_xyz_in_Å": "the vacant site: 0.00 0.00 0.00; Ga 43: 1.10 -0.41 1.06; O 153: -0.05 1.64 -0.48; Zn 64: -0.72 -1.56 -0.30; Zn 66: -1.79 1.01 -0.04; O 132: 1.26 1.16 2.14; O 146: -2.53 -0.64 -0.97; Zn 65: 0.59 2.69 1.05; O 95: 2.92 -0.44 0.35; Ga 36: 0.44 2.05 -2.19; O 117: -0.57 -2.02 -2.24; O 165: 1.31 -1.95 2.15; O 83: -2.72 0.75 1.64; O 133: -1.61 -3.01 0.87; O 155: 0.15 0.83 -3.51; In 19: 3.31 0.32 -1.58; Zn 69: -2.14 -1.04 -2.85; O 114: -2.64 2.29 -1.26; Zn 60: 1.33 -2.28 -2.67; O 77: 2.30 2.11 -2.14; Zn 56: 1.87 -3.35 0.88; O 125: 2.02 -3.25 -1.06; In 6: -0.44 -2.81 2.80", "about_this_form": ["In r²SCAN this form's highest filled level lies 0.3 to 0.7 eV under the conduction edge. ", "The film doesn't go back once this defect is undone, so its changes include a lasting rearrangement."], "nuclei": [{"nucleus": "¹⁷O of atom 83", "is": "the most changed O within 4 Å", "neighbours_(and_how_many_O_each_metal_has)": "Ga at 1.85 Å (4 O), Zn at 1.93 Å (4 O), In at 2.17 Å (6 O)", "from_the_defect_Å": 3.27, "in_the_perfect_film": "Ga at 1.85 Å (4 O), Zn at 1.98 Å (4 O), In at 2.17 Å (6 O)", "moved_from_there_Å": 0.09, "in_the_perfect_film_in_r²SCAN": {"C_Q_MHz": 4.57, "η": 0.4}, "C_Q_MHz": {"r²SCAN": 4.26, "LAK": 3.87, "HSE06": 4.48}, "η": {"r²SCAN": 0.39, "LAK": 0.4, "HSE06": 0.38}}, {"nucleus": "⁷¹Ga of atom 43", "is": "a metal with a share of the trapped electrons", "neighbours": "O at 1.90, 1.92 and 1.95 Å; nearest metal Zn at 2.55 Å", "from_the_defect_Å": 1.58, "in_the_perfect_film": "O at 1.83, 1.83, 1.84 and 1.88 Å; nearest metal Zn at 3.10 Å", "moved_from_there_Å": 0.38, "s_electrons_gained_in_r²SCAN": 0.1, "in_the_perfect_film_in_r²SCAN": {"C_Q_MHz": 12.7, "η": 0.28}, "C_Q_MHz": {"r²SCAN": -14.6, "LAK": -16.1, "HSE06": -15.8}, "η": {"r²SCAN": 0.97, "LAK": 0.88, "HSE06": 0.95}}, {"nucleus": "⁶⁷Zn of atom 64", "is": "a metal with a share of the trapped electrons", "neighbours": "O at 2.00, 2.07 and 2.14 Å; nearest metal Ga at 2.55 Å", "from_the_defect_Å": 1.75, "in_the_perfect_film": "O at 1.96, 1.96, 1.97 and 2.08 Å; nearest metal Zn at 2.81 Å", "moved_from_there_Å": 0.28, "s_electrons_gained_in_r²SCAN": 0.08, "in_the_perfect_film_in_r²SCAN": {"C_Q_MHz": 23.3, "η": 0.14}, "C_Q_MHz": {"r²SCAN": 19.8, "LAK": 20.7, "HSE06": 21.0}, "η": {"r²SCAN": 0.7, "LAK": 0.72, "HSE06": 0.76}}], "other_atoms_within_4_Å": {"columns": "the atom (and its neighbours), its distance from the defect in Å, C_Q in MHz in the perfect film in r²SCAN, the same here in r²SCAN, LAK and HSE06, and η here in r²SCAN", "rows": ["O 153 (GaZn2, was Ga2Zn2) 1.71 -2.84 -4.17 -4.01 -4.39 0.90", "Zn 66 (4 O) 2.06 24.9 -20.6 -21.0 -21.6 0.56", "O 132 (Ga2Zn) 2.74 5.80 5.48 5.03 5.66 0.78", "O 146 (GaZn3) 2.78 -3.08 3.40 3.21 3.50 0.89", "Zn 65 (4 O) 2.95 -19.7 -15.6 -15.7 -16.3 0.50", "O 95 (InGa2) 2.97 5.29 5.84 5.40 6.07 0.49", "Ga 36 (4 O) 3.03 -13.7 14.7 14.7 15.3 0.90", "O 117 (InZn3) 3.07 1.35 1.92 1.71 1.99 0.69", "O 165 (InGaZn) 3.19 4.69 4.00 3.72 4.33 0.51", "O 133 (InGaZn2) 3.52 -1.75 1.33 1.15 1.30 0.74", "O 155 (Ga2Zn) 3.61 -4.98 -4.02 -3.78 -4.23 0.81", "In 19 (5 O) 3.68 -231 100 98 106 0.88", "Zn 69 (4 O) 3.72 22.2 24.1 24.5 24.4 0.58", "O 114 (InGaZn) 3.72 5.12 5.13 4.60 5.43 0.77", "Zn 60 (4 O) 3.75 -13.1 -13.8 -14.0 -14.4 0.97", "O 77 (InGaZn) 3.79 5.25 3.69 3.39 3.92 0.72", "Zn 56 (4 O) 3.93 16.6 21.9 22.3 22.2 0.54", "O 125 (In2Zn2) 3.97 -1.53 -1.15 -1.09 -1.09 0.53", "In 6 (6 O) 3.99 319 314 310 330 0.83"]}, "run_times": ["r²SCAN ground state, with core levels and field gradients, in VASP, 2 runs (167 to 168 atoms): 573 to 796 s each on 16 vCPUs (AMD EPYC).", "LAK ground state, with core levels and field gradients, in VASP (167 atoms): 901 s on 16 vCPUs (AMD EPYC).", "HSE06 ground state, with core levels and field gradients, in VASP (167 atoms): 3,367 s on 16 vCPUs (AMD EPYC)."]}